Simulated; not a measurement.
{"formula": "RaZr(PO4)2", "space_group": "C2/m", "property": "refractive index and optical absorption", "method": {"name": "r²SCAN by independent particles, moved to HSE06's gap, without excitons, local fields, phonons or spin–orbit coupling", "program": "dft", "known_error": "In our tests on 54 crystals with direct gaps over 1.2 eV, it missed the refractive index measured below the gap by 3% on average, while Abbe numbers were about a quarter too high, and absorption near the edge was often only half the measured."}, "notes": ["The onsets share the error of HSE06's gap. In our tests on 19 crystals other than halides to which it gave over 6 eV, HSE06 missed the measured gap, mostly an edge of absorption, by 0.65 eV on average, and was usually too narrow.", "Coordinates of k are in the reciprocal axes of the conventional cell.", "The remaining notes are on the crystal's structure and ground state.", "Nearly all the compounds of Ra from which the hull is built are copies of like elements' compounds, so a missing competing phase is likelier than usual.", "The gap in r²SCAN is typically 20 to 30% too narrow, by our tests."], "values": {"refractive_index_at_long_wavelengths": 1.67, "electronic_permittivity": 2.8, "refractive_index_at_589_nm": 1.69, "refractive_index_at_589_nm_by_polarisation": {"along b": 1.67, "at 38° from a": 1.68, "at 41° from c": 1.71}, "birefringence_at_long_wavelengths": 0.038, "birefringence_at_589_nm": 0.041, "abbe_number": 54, "onset_of_direct_absorption_at_1_per_μm_eV": 6.28, "onset_above_band_gap_eV": 0.12, "onset_of_direct_absorption_at_10_per_μm_eV": 6.64, "direct_absorption_at_589_nm_per_μm": 0, "efficiency_of_an_ideal_solar_cell_0.5_μm_thick_by_direct_absorption_percent": 0.0}, "structure": {"cell": {"a": 8.705, "b": 5.34, "c": 8.073, "beta": 93.33}, "sites": [["Ra", "2a", 0, 0, 0], ["Zr", "2c", 0, 0, 0.5], ["P", "4i", 0.3611, 0, 0.7171], ["O", "4i", 0.2231, 0, 0.59], ["O", "4i", 0.3166, 0, 0.8955], ["O", "8j", 0.0406, 0.2652, 0.316]], "relaxed_in": "r²SCAN", "starting_structure": "a guess, made by putting other elements into another crystal's structure, with its cell estimated from like compounds, by learned potentials and a fit to DFT's volumes"}, "ground_state": {"method": "r²SCAN", "program": "dft", "energy_above_hull_meV_per_atom": 0, "magnetic_order": "none"}, "notes_on_the_results": {"notes": ["Every transition is moved up by 1.19 eV, which makes the least direct gap 6.23 eV, as in HSE06. The band gap in HSE06 is 6.16 eV, and without phonons nothing is absorbed between the two.", "The transition across r²SCAN's least direct gap, at a point near k = (0.07, 0, −0.1), is weak: its Kane energy 2|p|²/m is 0.07 eV, as a mean over polarisations. The first transition at that point whose mean Kane energy is 1 eV or more lies 0.54 eV higher.", "Some polarisation reaches 1 per μm at 6.26 eV, and at 6.41 eV all of them do, a spread of 0.15 eV. The first polarisation lies along b and the last at 29° from c, 90° apart.", "Up to 13 eV, the mean ε₂, smoothed by 0.1 eV, has peaks of 3.0 at 7.1 eV and 3.1 at 11.7 eV."]}, "run_times": {"this_property": ["HSE06 single point with band energies (12 atoms, 30 k-points, bands at 5 k-points): 6 s on 16 vCPUs (AMD EPYC).", "r²SCAN single point with independent-particle optics, 2 runs (12 atoms, 96 k-points): 33 s (1 k-point for the optics, 35 empty bands) and 5.4 min (50 empty bands, k·p interpolation between the k-points) on 4 vCPUs (Intel Xeon).", "Together these used 25 vCPU-minutes."]}}